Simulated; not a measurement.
{"formula": "BN", "crystal": "cubic BN", "space_group": "F-43m", "property": "how much a point defect lowers the lattice thermal conductivity", "of": {"defect": "As on B's site", "site": "4a (0, 0, 0)", "charge": 0, "unpaired_electrons": 0, "guest's_distance_from_that_site_in_r²SCAN_Å": 0.36, "masses_amu": {"As": 74.9, "B": 10.8}, "1e20_per_cm3_as_percent_of_the_atoms": 0.059}, "series": ["Defects on B's site in cubic BN, at a charge of 0, as scatterers of heat", "As on B's site in cubic BN, at each charge, as a scatterer of heat", "As on B's site in different crystals, at a charge of 0, as a scatterer of heat"], "method": {"programs": "VASP 6.6.1 for the forces, phono3py 4.13 for three-phonon scattering and the Boltzmann equation, FourPhonon 1.3 for four-phonon scattering, and our own scripts for the sum over the three lowest branches, isotope scattering (by Tamura's formula), relaxations, force constants and T-matrix", "steps": ["The defect's spin and starting structure were taken from a separate search of ours in VASP, among several structures. By that search's energies in r²SCAN, set against HSE06's band edges, this is its stable charge for Fermi levels from 4.43 to 5.79 eV above the valence-band top, in a gap of 5.79 eV.", "It was relaxed in r²SCAN in supercells of 64 and 216 sites, and from r²SCAN's structure in HSE06 and in PBEsol in 64, each at that method's own lattice constants. Since one k-point can distort a defect in the small supercell, r²SCAN relaxed it there with 4 symmetric ones, and the force that one alone then leaves was taken out of the other two methods' relaxations. Its distances and stretching constants are given for the large supercell in r²SCAN, and for the small one in the other two.", "In each of those, force constants were calculated for the guest and its first neighbours, and for any far-moved or spin-bearing atoms and their neighbours, by moves of ±0.02 Å, with symmetry used for equivalent atoms. In r²SCAN's small supercell that was done for the nearest 17 atoms, out to about the second neighbours, and every method takes the outer ones' part from there. HSE06 and PBEsol take the change from the small supercell to the large one from r²SCAN. Further out, to about 7 Å, the change in the force constants comes from the defect's strain and the pure crystal's third-order constants.", "Each phonon's rate of scattering is the T-matrix's, which holds to all orders for one defect in an endless crystal (after Mingo and others, 2010). It's averaged over the defect's orientations, multiplied by the concentration, and added to the phonon's other rates. A rate that is given for a frequency is a weighted mean over the phonons within about 12% of it, each scaled to it as the fourth power (or within about 20% and as the square, for the pure crystal's). So near a sharp resonance it can be far from the rate at that very frequency. Mass and bonds interfere, so their separate parts don't add up to the whole. A resonance here is a frequency at which one scattering channel's phase shift rises through an odd multiple of π/2, where that channel scatters as strongly as it can. It may be sharp or very broad, and is counted only if the shift goes on by at least 0.1π before it falls back. The shifts are found with the crystal's spectrum smoothed over about 0.2% of its highest frequency, so a resonance that needs a sharper feature of that spectrum, such as a flat band's edge, isn't counted. In 200 tests on coarser grids of frequencies and wavevectors, 96% gave the same result within 3%. In the others the lowest resonance moved by up to 60%, or was found on only one grid.", "The pure crystal was relaxed in each method, at 0 K and with no thermal expansion. HSE06's was relaxed in r²SCAN with the hybrid's change in the forces and stress added, as found in a supercell of 64 atoms.", "Its harmonic force constants come from moving each atom by ±0.02 Å, in r²SCAN in a supercell of 216 atoms. HSE06's and PBEsol's are those, plus the method's own difference from r²SCAN in 64 atoms. Each supercell has one k-point, away from Γ, and a cutoff of 420 eV. The dipoles' long-range part has VASP's Born charges in PBEsol, and the electronic permittivity in r²SCAN from our DFT code. It's multiplied by 0.97 in HSE06 and 0.83 in PBEsol, as fitted to their distant force constants.", "Its third- and fourth-order constants were fitted to the forces in small, randomly shaken supercells, in r²SCAN and in PBEsol. HSE06 has no fit of its own. It takes r²SCAN's, with the third order multiplied by 1.06, the ratio of the two methods' cubic forces in one shaken supercell.", "The conductivity is the lattice's alone, with three-phonon, four-phonon and natural isotope scattering, and is a mean over directions unless one is named. Relaxation times were summed over a mesh of 29,791 wavevectors, except in the three lowest branches, which our own script summed over 6,000 distinct ones that crowd towards Γ. There the three- and four-phonon rates are interpolated, with the three-phonon ones near Γ calculated on meshes two and four times as fine. For longer waves than were calculated, both are taken to fall as the square of the frequency. What the full solution of the Boltzmann equation adds to the relaxation times' result was taken from a mesh of 9,261 wavevectors, and the tunnelling between branches was added."], "known_error": "This method missed our pass mark against measurements at 300 K. For 11 impurities that give few free carriers, r²SCAN's added thermal resistivity is typically off by a factor of 1.6, either way, where the mark was 1.5. The worst three are off by 2.5 to 3, and the conductivity itself typically by 22%. Of 21 pairs of their samples that differ clearly, 15 are in the right order. A twelfth impurity gave no result. The change in the force constants is cut off beyond the nearest atoms, in every method alike. Against r²SCAN's own forces for a frozen sound wave, on ten dopants, that put the bonds' part of the scattering off by about 10% in the middle of the acoustic band, and by a typical factor of 1.5 (2.7 at worst) at the lowest frequencies tested, either way. Against published calculations of 12 defects, r²SCAN's added resistivity is within 40% for nine. For three shallow dopants it's about two to four times smaller than theirs, which we haven't explained."}, "results": {"r²SCAN": {"mean_conductivity_at_300_K_W_per_m_K": {"pure": 788, "1e17 per cm³": 783, "1e18 per cm³": 742, "1e19 per cm³": 552, "1e20 per cm³": 238, "1e21 per cm³": 72.6}, "defects_per_cm3_that_lower_it_by": {"a tenth": 1.9e+18, "half": 3.1e+19}, "with_1e20_defects_per_cm3": {"fall_at_300_K_percent": 70, "added_thermal_resistivity_at_300_K_m_K_per_kW": 2.9, "conductivity_at_300_K_with_part_of_the_scattering_W_per_m_K": {"the change of mass alone": 336, "the change of the bonds alone": 318}, "other_conductivities_W_per_m_K": {"at 200 K": {"pure": 1530, "with_defects": 362}, "at 400 K": {"pure": 588, "with_defects": 215}, "at 600 K": {"pure": 414, "with_defects": 192}, "with boundaries that limit free paths to 20 nm, at 300 K": {"pure": 67.5, "with_defects": 49.3}, "with boundaries that limit free paths to 100 nm, at 300 K": {"pure": 216, "with_defects": 101}, "with boundaries that limit free paths to 1000 nm, at 300 K": {"pure": 535, "with_defects": 154}}, "below_which_half_of_the_heat_is_carried_by_relaxation_times_at_300_K": {"frequency_THz": {"pure": 11}, "free_path_nm": {"pure": 270}}, "mean_scattering_rates_of_phonons_at_300_K_per_ns": {"3 THz": {"by_the_defects": 1.3, "by_their_mass_alone": 0.75, "by_their_bonds_alone": 0.44, "in_the_pure_crystal": 5.4}, "4 THz": {"by_the_defects": 5.7, "by_their_mass_alone": 3.1, "by_their_bonds_alone": 1.5, "in_the_pure_crystal": 9.0}, "6 THz": {"by_the_defects": 200, "by_their_mass_alone": 41, "by_their_bonds_alone": 11, "in_the_pure_crystal": 19}, "8 THz": {"by_the_defects": 350, "by_their_mass_alone": 500, "by_their_bonds_alone": 84, "in_the_pure_crystal": 27}, "12 THz": {"by_the_defects": 250, "by_their_mass_alone": 100, "by_their_bonds_alone": 190, "in_the_pure_crystal": 39}, "16 THz": {"by_the_defects": 170, "by_their_mass_alone": 63, "by_their_bonds_alone": 140, "in_the_pure_crystal": 69}}}, "lowest_resonance": {"frequency_THz": 6.7}, "the_guest's_neighbours": [{"to": "3 N", "distance_Å": 1.82, "stretching_constant_eV_per_Å2": 17.8}, {"to": "1 N"}], "B's_neighbours_in_the_pure_crystal": [{"to": "4 N", "distance_Å": 1.56, "stretching_constant_eV_per_Å2": 9.3}], "principal_stiffnesses_against_moving_that_atom_alone_eV_per_Å2": {"As": [26.2, 43.2, 43.2], "B in the pure crystal": [33.1, 33.1, 33.1]}}, "HSE06": {"mean_conductivity_at_300_K_W_per_m_K": {"pure": 879, "1e17 per cm³": 872, "1e18 per cm³": 825, "1e19 per cm³": 612, "1e20 per cm³": 267, "1e21 per cm³": 83.2}, "defects_per_cm3_that_lower_it_by": {"a tenth": 1.8e+18, "half": 3.1e+19}, "with_1e20_defects_per_cm3": {"fall_at_300_K_percent": 70, "added_thermal_resistivity_at_300_K_m_K_per_kW": 2.6, "conductivity_at_300_K_with_part_of_the_scattering_W_per_m_K": {"the change of mass alone": 360, "the change of the bonds alone": 370}, "other_conductivities_W_per_m_K": {"at 200 K": {"pure": 1720, "with_defects": 412}, "at 400 K": {"pure": 651, "with_defects": 238}, "at 600 K": {"pure": 460, "with_defects": 213}, "with boundaries that limit free paths to 20 nm, at 300 K": {"pure": 69.4, "with_defects": 51.3}, "with boundaries that limit free paths to 100 nm, at 300 K": {"pure": 226, "with_defects": 108}, "with boundaries that limit free paths to 1000 nm, at 300 K": {"pure": 579, "with_defects": 167}}, "below_which_half_of_the_heat_is_carried_by_relaxation_times_at_300_K": {"frequency_THz": {"pure": 11}, "free_path_nm": {"pure": 310}}, "mean_scattering_rates_of_phonons_at_300_K_per_ns": {"3 THz": {"by_the_defects": 1.1, "by_their_mass_alone": 0.71, "by_their_bonds_alone": 0.34, "in_the_pure_crystal": 4.7}, "4 THz": {"by_the_defects": 4.8, "by_their_mass_alone": 2.9, "by_their_bonds_alone": 1.1, "in_the_pure_crystal": 8.4}, "6 THz": {"by_the_defects": 120, "by_their_mass_alone": 36, "by_their_bonds_alone": 7.5, "in_the_pure_crystal": 16}, "8 THz": {"by_the_defects": 430, "by_their_mass_alone": 460, "by_their_bonds_alone": 42, "in_the_pure_crystal": 23}, "12 THz": {"by_the_defects": 230, "by_their_mass_alone": 110, "by_their_bonds_alone": 210, "in_the_pure_crystal": 35}, "16 THz": {"by_the_defects": 170, "by_their_mass_alone": 65, "by_their_bonds_alone": 130, "in_the_pure_crystal": 65}}}, "lowest_resonance": {"frequency_THz": 7.0}, "the_guest's_neighbours": [{"to": "3 N", "distance_Å": 1.79, "stretching_constant_eV_per_Å2": 20.7}, {"to": "1 N"}], "B's_neighbours_in_the_pure_crystal": [{"to": "4 N", "distance_Å": 1.56, "stretching_constant_eV_per_Å2": 10.5}], "principal_stiffnesses_against_moving_that_atom_alone_eV_per_Å2": {"As": [27.9, 45.3, 45.3], "B in the pure crystal": [34.8, 34.8, 34.8]}}, "PBEsol": {"mean_conductivity_at_300_K_W_per_m_K": {"pure": 844, "1e17 per cm³": 838, "1e18 per cm³": 793, "1e19 per cm³": 593, "1e20 per cm³": 257, "1e21 per cm³": 79.8}, "defects_per_cm3_that_lower_it_by": {"a tenth": 1.9e+18, "half": 3.1e+19}, "with_1e20_defects_per_cm3": {"fall_at_300_K_percent": 70, "added_thermal_resistivity_at_300_K_m_K_per_kW": 2.7, "conductivity_at_300_K_with_part_of_the_scattering_W_per_m_K": {"the change of mass alone": 349, "the change of the bonds alone": 357}, "other_conductivities_W_per_m_K": {"at 200 K": {"pure": 1640, "with_defects": 395}, "at 400 K": {"pure": 626, "with_defects": 230}, "at 600 K": {"pure": 436, "with_defects": 203}, "with boundaries that limit free paths to 20 nm, at 300 K": {"pure": 69.5, "with_defects": 51.2}, "with boundaries that limit free paths to 100 nm, at 300 K": {"pure": 225, "with_defects": 107}, "with boundaries that limit free paths to 1000 nm, at 300 K": {"pure": 566, "with_defects": 165}}, "below_which_half_of_the_heat_is_carried_by_relaxation_times_at_300_K": {"frequency_THz": {"pure": 11}, "free_path_nm": {"pure": 290}}, "mean_scattering_rates_of_phonons_at_300_K_per_ns": {"3 THz": {"by_the_defects": 1.3, "by_their_mass_alone": 0.8, "by_their_bonds_alone": 0.38, "in_the_pure_crystal": 5.2}, "4 THz": {"by_the_defects": 5.6, "by_their_mass_alone": 3.3, "by_their_bonds_alone": 1.3, "in_the_pure_crystal": 9.2}, "6 THz": {"by_the_defects": 170, "by_their_mass_alone": 45, "by_their_bonds_alone": 8.5, "in_the_pure_crystal": 17}, "8 THz": {"by_the_defects": 340, "by_their_mass_alone": 500, "by_their_bonds_alone": 44, "in_the_pure_crystal": 23}, "12 THz": {"by_the_defects": 220, "by_their_mass_alone": 94, "by_their_bonds_alone": 210, "in_the_pure_crystal": 37}, "16 THz": {"by_the_defects": 170, "by_their_mass_alone": 66, "by_their_bonds_alone": 140, "in_the_pure_crystal": 69}}}, "lowest_resonance": {"frequency_THz": 6.8}, "the_guest's_neighbours": [{"to": "3 N", "distance_Å": 1.81, "stretching_constant_eV_per_Å2": 18.9}, {"to": "1 N"}], "B's_neighbours_in_the_pure_crystal": [{"to": "4 N", "distance_Å": 1.56, "stretching_constant_eV_per_Å2": 10.0}], "principal_stiffnesses_against_moving_that_atom_alone_eV_per_Å2": {"As": [25.1, 41.3, 41.3], "B in the pure crystal": [33.0, 33.0, 33.0]}}}, "structure": {"host": {"cell_in_Å": {"r²SCAN": {"a": 3.613}, "HSE06": {"a": 3.597}, "PBEsol": {"a": 3.607}}, "sites_in_r²SCAN": [["B", "4a", 0.0, 0.0, 0.0], ["N", "4c", 0.25, 0.25, 0.25]], "starting_structure": "a measured one from the Crystallography Open Database"}, "the_guest's_place_in_r²SCAN_as_fractions_of_the_cell": [0.943, 0.057, 0.057], "nearby_atoms_in_r²SCAN_in_Å_from_the_guest_with_x_along_a_and_y_in_the_plane_of_a_and_b": [["As", 0.0, 0.0, 0.0], ["N", 1.39, 0.82, 0.83], ["N", -0.83, -1.39, 0.83], ["N", -0.83, 0.82, -1.39], ["N", 1.12, -1.12, -1.12], ["B", -1.62, 1.62, -0.23], ["B", -1.62, -0.23, 1.62], ["B", 0.23, 1.62, 1.62], ["B", 2.11, 1.65, -0.2], ["B", 0.2, 1.65, -2.11], ["B", -1.65, -2.11, -0.2], ["B", -1.65, -0.2, -2.11], ["B", 2.11, -0.2, 1.65], ["B", 0.2, -2.11, 1.65], ["N", -2.52, 0.69, 0.69], ["N", -0.69, 2.52, 0.69], ["N", -0.69, 0.69, 2.52]]}, "notes": {"on all the methods": ["These values are for this defect alone, spread at random, with no clusters or precipitates. The higher concentrations may be far more than the crystal can dissolve.", "Spin–orbit coupling is left out.", "In r²SCAN, the added resistivity at 1e20 per cm³ changes by 2% without the finest mesh of wavevectors, by relaxation times, and by 12% if the second neighbours' own force constants come from the strain alone.", "In the small supercell, one k-point leaves a force of up to 0.20 eV/Å in r²SCAN on the structure that was relaxed with several. So the defect feels its periodic images strongly there, and the other methods' differences from r²SCAN are less sure.", "The pure crystal's own force constants and scattering rates were calculated once beforehand, in 86 core-hours, which the runs below leave out."]}, "run_times": ["r²SCAN relaxation in VASP (64 atoms): 173 s on 32 vCPUs (Intel Xeon).", "r²SCAN relaxation in VASP, 2 runs (64 to 216 atoms): 26 to 943 s each on 16 vCPUs (AMD EPYC, Intel Xeon).", "r²SCAN force constants in VASP, 3 runs (64 to 216 atoms): 694 to 1,921 s each on 16 vCPUs (AMD EPYC).", "the change in the force constants, and the supercell's stability, 4 runs: 2 s each on 4 vCPUs (AMD EPYC).", "the T-matrix, and the Boltzmann equation in phono3py, 3 runs: 303 to 419 s each on 16 vCPUs (AMD EPYC, Intel Xeon).", "the scattering's phase shifts, for any resonances, 3 runs: 63 to 113 s each on 16 vCPUs (AMD EPYC).", "HSE06 relaxation in VASP (64 atoms): 149 s on 16 vCPUs (AMD EPYC).", "HSE06 force constants in VASP (64 atoms): 897 s on 16 vCPUs (AMD EPYC).", "PBEsol relaxation in VASP (64 atoms): 35 s on 16 vCPUs (AMD EPYC).", "PBEsol force constants in VASP (64 atoms): 1,121 s on 16 vCPUs (AMD EPYC)."]}